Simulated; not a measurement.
{"formula": "Nb3Sb3O13", "space_group": "Cm", "property": "relaxed structure and formation energy", "method": {"name": "r²SCAN", "program": "dft", "known_error": "On oxides and halides in our tests, it missed measured formation enthalpies by 0.07 eV per atom and volumes by 1% on average. Its competing phases and elements may have used any of our builds. Put on one zero, their energies agreed within 0.13 meV per atom in nine of ten, but about one magnetic run in fifty ended in another state."}, "notes": ["A learned potential took the relaxation's first steps, and DFT finished it. No distortion of lower symmetry was looked for, except any that an order of spins or orbitals brings, so the crystal may be unstable against one.", "The values with spin–orbit coupling rest on a further run, with no atom moved. All the others leave it out.", "The hull is built from a list of measured and predicted phases of these elements, in the same method. Most of those were relaxed by a learned potential and then loosely by DFT, which in a few left the potential's cell as it was.", "In our tests the cohesive energies of 22 transition metals missed by 0.4 eV per atom on average, and a compound carries its elements' errors in proportion.", "A label such as Nb1 counts that element's sites, in the structure's order.", "The formation energy is relative to bcc Nb, rhombohedral Sb and O₂ molecules.", "Our list of phases has no other structure of this formula, so none was compared.", "The relaxed crystal is itself among the listed phases, one from the Materials Project.", "In a wide-gap oxide of Ti, V, Nb, Ta, Mo or W, the gap in r²SCAN is typically 0 to 15% below the measured edge of absorption, by our tests."], "values": {"formation_energy_eV_per_atom": -2.234, "energy_above_hull_meV_per_atom": 30, "cohesive_energy_eV_per_atom": 5.6, "band_gap_eV": 3.15, "gap_is_direct": false, "least_direct_gap_eV": 3.2, "density_g_per_cm3": 4.79, "volume_Å3_per_atom": 15.54, "magnetic_order": "none", "formation_energy_with_spin_orbit_eV_per_atom": -2.228, "band_gap_with_spin_orbit_eV": 3.14, "least_direct_gap_with_spin_orbit_eV": 3.19, "dimensions_of_bonding": 3, "is_polar": true, "nearest_neighbours_Å": {"Nb–O": 1.87, "Sb–O": 1.94}, "neighbours": {"Nb1 and Nb2": "6 O at 1.87 to 2.22 Å [NbO₆ octahedron, uneven bonds, angles 73 to 101°]", "Sb1": "6 O (1 at 1.94, 2 at 1.96 and 3 at 2.00 Å) [SbO₆ octahedron, angles 86 to 96°]", "Sb2": "5 O (3 at 1.94 to 2.05 and 2 at 2.80 to 2.88 Å) [SbO₃ trigonal pyramid; 2 more O at 3.29 to 3.30 Å]", "O1 and O6": "1 Sb at 1.94 to 1.96 Å and 1 Nb at 1.87 to 1.99 Å (Sb–O–Nb 141 to 142°)", "O2, O4 and O9": "2 Nb at 1.91 to 1.94 Å (144 to 148° apart)", "O3": "2 Sb at 1.94 Å (130° apart)", "O5": "1 Nb at 1.95 Å and 3 Sb (1 at 2.00 and 2 at 2.80 Å)", "O7": "1 Sb at 2.03 Å and 2 Nb at 2.08 and 2.16 Å", "O8": "2 Sb at 2.00 and 2.05 Å and 1 Nb at 2.22 Å"}, "shortest_distances_of_other_pairs_Å": {"Nb–Sb": 3.32, "Sb–Sb": 3.44, "Nb–Nb": 3.66}, "lowest_mixture_of_other_formulas": [{"formula": "Nb2O5", "space_group": "C2/c", "share_of_atoms": 0.368, "formation_energy_eV_per_atom": -2.889, "structure_is_from": "the Materials Project"}, {"formula": "SbO2", "space_group": "C2/c", "share_of_atoms": 0.316, "formation_energy_eV_per_atom": -1.499, "structure_is_from": "the Materials Project"}, {"formula": "NbSbO4", "space_group": "Pna2_1", "share_of_atoms": 0.316, "formation_energy_eV_per_atom": -2.302, "structure_is_from": "the Materials Project"}], "energy_above_that_mixture_meV_per_atom": 30}, "structure": {"cell": {"a": 13.012, "b": 7.399, "c": 7.472, "beta": 124.83}, "sites": [["Nb", "2a", 0, 0, 0], ["Nb", "4b", 0.2497, 0.2487, 0.5287], ["Sb", "2a", 1.0031, 0, 0.5086], ["Sb", "4b", 0.2533, 0.2625, 0.0884], ["O", "2a", 0.0632, 0, 0.8129], ["O", "2a", 0.3035, 0, 0.5558], ["O", "2a", 0.6778, 0, 0.9969], ["O", "2a", 0.7027, 0, 0.4576], ["O", "2a", 0.9487, 0, 0.1988], ["O", "4b", 0.1228, 0.1908, 0.565], ["O", "4b", 0.1414, 0.1891, 0.1838], ["O", "4b", 0.3707, 0.3137, 0.416], ["O", "4b", 0.3815, 0.3154, 0.8192]], "relaxed_in": "r²SCAN", "before_relaxation": {"source": "a calculated one from the Materials Project", "space_group": "Cm", "cell": {"a": 13.137, "b": 7.504, "c": 7.577, "beta": 124.79}, "sites": [["Nb", "2a", 0, 0, 0], ["Nb", "4b", 0.2478, 0.2492, 0.5284], ["Sb", "2a", 0.9985, 0, 0.5013], ["Sb", "4b", 0.2488, 0.2648, 0.0835], ["O", "2a", 0.0584, 0, 0.8063], ["O", "2a", 0.3, 0, 0.551], ["O", "2a", 0.671, 0, 0.99], ["O", "2a", 0.6988, 0, 0.4544], ["O", "2a", 0.9413, 0, 0.1905], ["O", "4b", 0.1186, 0.191, 0.5607], ["O", "4b", 0.1375, 0.1894, 0.1798], ["O", "4b", 0.3667, 0.3128, 0.4107], ["O", "4b", 0.3781, 0.3151, 0.8175]]}}, "notes_on_the_results": {"notes": ["Through its 6 O, Nb1 shares edges with 2 Sb, and corners with 4 Nb (Nb–O–Nb 131 to 145°) and 4 Sb. Through its 6 O, Nb2 shares an edge with 1 Sb, and corners with 4 Nb (Nb–O–Nb 131 to 148°) and 2 Sb. Through its 6 O, Sb1 shares edges with 2 Sb, and corners with 6 Nb and 2 Sb (Sb–O–Sb 116°). Through its 5 O, Sb2 shares edges with 2 Nb and 2 Sb, and corners with 1 Nb and 2 Sb (Sb–O–Sb 85 to 116°).", "No moments survive from a start with parallel spins.", "The band gap is indirect, from the zone-boundary point k = (1, 0, −0.5) to the zone-boundary point k = (1, 0, 0). The least direct gap lies at the zone-boundary point k = (1, 0, 0). Here k is in the reciprocal axes of the conventional cell."]}, "run_times": {"relaxation_and_ground_state": ["The learned potential PET-MAD, first guess at the structure, which DFT may not use (19 atoms): 15 s on 4 vCPUs (AMD EPYC).", "r²SCAN single point, 2 runs (19 atoms, 3×3×3 k-mesh): 12 s and 27 s (spin-polarised) on 4 vCPUs (AMD EPYC).", "r²SCAN single point (19 atoms, 5×5×5 k-mesh): 13 s on 16 vCPUs (AMD EPYC).", "r²SCAN relaxation (19 atoms, 3×3×3 k-mesh, 7 steps): 15 s on 16 vCPUs (AMD EPYC).", "r²SCAN single point with band energies, 2 runs (19 atoms, 3×3×3 k-mesh): 16 s (bands at 47 k-points) and 17 s (bands at 89 k-points) on 16 vCPUs (AMD EPYC).", "r²SCAN single point with band energies (19 atoms, 3×3×3 k-mesh, bands at 27 k-points): 22 s on 4 vCPUs (AMD EPYC).", "r²SCAN+SOC single point with band energies (19 atoms, 3×3×3 k-mesh, bands at 10 k-points): 19 s on 16 vCPUs (AMD EPYC).", "Together these used 26 vCPU-minutes."]}}